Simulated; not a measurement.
{"formula": "BaNd2FeS5", "space_group": "I4/mcm", "property": "magnetic ground state among collinear orders", "method": {"name": "r²SCAN", "program": "our DFT code", "known_error": "On insulators without a U in our tests, it told rightly whether a magnet has a net moment or is an antiferromagnet in 124 of 135, missed measured ordered moments by 0.4 μB on average, and gave an order to 9 of 22 that really have none. Its competing phases and elements may have used one too. Put on one zero, their energies agreed within 0.13 meV per atom in nine of ten, but about one magnetic run in fifty ended in another state."}, "notes": ["The moments are spins alone, and a site's is that within a sphere whose radius is about 0.4 of its atom's shortest bond.", "A label such as S2 counts that element's sites, in the structure's order.", "Nd is calculated as trivalent, with its 4f electrons held in the core, so their moment and levels are left out. Its PAW file is pslibrary's, regenerated with an added f projector that was set by agreement with VASP."], "caution": "Some of these results are doubtful; see the notes after them.", "values": {"magnetic_order_without_4f_moments": "antiferromagnetic", "kind_of_order_is_decided_in_this_method": true, "net_moment_without_4f_moments_μB_per_formula_unit": 0.0, "site_moments_without_4f_moments_μB": {"Fe": [3.23, -3.23], "S2": [0.08, -0.08]}, "list_of_orders": [{"order": "the ground state's order (spins opposed in half of the Fe–Fe pairs at 5.58 Å and none at 6.75 Å)", "energy_meV_per_magnetic_atom": -2.9}, {"order": "spins opposed in all of the Fe–Fe pairs at 5.58 Å and none at 6.75 Å", "energy_meV_per_magnetic_atom": -0.5}, {"order": "parallel spins", "energy_meV_per_magnetic_atom": 0}, {"order": "spins opposed in none of the Fe–Fe pairs at 5.58 Å and half at 6.75 Å", "energy_meV_per_magnetic_atom": 54}]}, "structure": {"cell": {"a": 7.89, "c": 13.5}, "sites": [["Ba", "4a", 0, 0, 0.25], ["Nd", "8h", 0.1619, 0.6619, 0], ["Fe", "4b", 0, 0.5, 0.25], ["S", "4c", 0, 0, 0], ["S", "16l", 0.1484, 0.6484, 0.3643]], "relaxed_in": "r²SCAN", "starting_structure": "a calculated one from the Materials Project"}, "ground_state": {"method": "r²SCAN", "program": "our DFT code", "energy_above_hull_meV_per_atom": 17}, "notes_on_the_results": {"notes": ["By their coarse meshes of k-points, the list's energies can be several meV off.", "Spins are opposed in half of the Fe–Fe pairs at 5.58 Å and in none at 6.75 Å. The spins form alternating (110) layers, 5.6 Å apart.", "This is the lowest state found from nine collinear starts. The list's distances and energies, per Fe, are from rougher runs with fewer k-points, on the structure relaxed from parallel spins. With the full k-points, and relaxed only where that promised a gain, this state lies 2.9 meV per Fe below parallel spins. Relaxing this order promised next to no gain, so its structure is the one to which the parallel start relaxed. The list leaves out further states, from +55 up.", "Calculated moments can open a gap as narrow as this crystal's in one that is really a metal, as r²SCAN's do in TaSe₂, though a real gap may also be wider."]}}